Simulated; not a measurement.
{"material": "ScGe on 3C-SiC(001)", "family": "contacts to silicon carbide", "design": {"semiconductor": "3C-SiC", "face": "(001)", "contact": "ScGe"}, "name": "ScGe on 3C-SiC(001)", "semiconductor": "3C-SiC", "semiconductor_face": "(001)", "contact": "ScGe", "contact_structure": "CrB type", "contact_space_group": "Cmcm", "spin": "none, so any magnetic order is left out", "terminating_element": null, "segregated_element": null, "method": "Periodic cells of alternating semiconductor and contact, each with two interfaces and its own orientation of the contact, which takes the strain. The learned potential PET-MAD chose each cell's endings and arrangement. Our DFT code then relaxed all but the semiconductor's middle in r²SCAN (PAW, 480 eV). A barrier joins r²SCAN's Fermi level to the bulk's HSE06 band edges through the electrostatic potential in that middle, with spin–orbit coupling in the valence edge. It and the interface energy are means of the cell's two interfaces. The interface energy is against the bulk semiconductor and the strained contact, whose strain energy is the learned potential's, at the chemical potentials given, which are in the middle of any range that is left free, and against the pure element for any added atoms. That with no reservoir has each cell at the potentials that favour it least, of those that the two crystals allow. A relaxation has settled once its forces are under 0.12 eV/Å and the next step promises under 0.03 eV, or once they are under 0.35 eV/Å and two steps have gained under 0.03 eV.", "check_against_measurements": {"summary": "This method failed its comparison with measurements on such contacts. Against 8 published barriers of cleanly laid or reacted contacts on bare 6H-SiC, it was 0.39 eV off (root mean square), and 0.18 eV too high on average. Seven more, on oxygen-covered 3C-SiC, were 0.71 eV too low. Over all 15, the difference between two contacts was 0.51 eV off, which is worse than the 0.41 eV of predicting none, and had the right sign in only 12 of 23 pairs that differ by 0.2 eV or more. Most compounds, and interface energies, are unchecked. The calculated gaps are 0.11 to 0.14 eV under the measured ones in Hara's thesis (Kyoto University). So these values are this method's, and aren't known to be a real contact's.", "properties": {}}, "notes": ["with one cell, the barrier is that of the arrangement found, and another search could give a different one", "every interface is clean and at 0 K; the search lets the outer 3 to 4 Å of each crystal mix, which for a reactive metal can take up most or all of the contact, as that may be only 11 Å thick", "the search is short and can miss the lowest arrangement, and the barriers have no image lowering or band bending", "the k-mesh is shifted to leave out the zone's centre, so states at a band's very edge aren't sampled; a negative barrier means that the Fermi level lies in the band, and its size is rough", "VASP supplied the band edges' small steps from the k-mesh to the true extrema, and the spin–orbit shift"], "electron_barrier_eV": 0.39, "hole_barrier_eV": 1.83, "hse06_band_gap_eV": 2.22, "interface_energy_J_per_m2": 1.76, "interface_energy_with_no_reservoir_J_per_m2": 2.62, "values_are": "means over the cells", "cells_without_a_result": 0, "barrier_standard_error_eV": 0.3, "barrier_standard_error_is": "from the difference between a cell's two interfaces", "chemical_potentials_against_the_elements_eV": {"Si": -0.36, "C": -0.36, "Sc": -0.91, "Ge": -0.91}, "cells": [{"contact_face": "(021)", "contact_strains_percent": [2.3, -2.2], "area_angstrom2": 75.8, "formula": "C68Ge24Sc31Si73", "electron_barrier_eV": 0.39, "hole_barrier_eV": 1.83, "interface_energy_J_per_m2": 1.76, "rough_electron_barriers_at_the_semiconductors_upper_and_lower_faces_from_the_field_in_its_middle_eV": [0.09, 0.7], "k_mesh": [4, 4, 1], "largest_force_eV_per_angstrom": 0.092, "relaxation_settled": true, "thickest_mixed_layer_angstrom": 0.0, "contact_atoms": 55, "contact_atoms_over_3.6_angstrom_from_the_semiconductors": 38, "structure_from_the_learned_potential": {"lattice_angstrom": [[6.157, 6.157, 0.0], [-6.157, 6.157, 0.0], [-2.625, -0.784, 34.301]], "species": ["Sc", "Sc", "Sc", "Sc", "Sc", "Sc", "Ge", "Ge", "Ge", "Ge", "Ge", "Ge", "Sc", "Sc", "Sc", "Sc", "Sc", "Sc", "Si", "C", "C", "C", "C", "Si", "Si", "Si", "Si", "Si", "Si", "Si", "Si", "C", "C", "C", "C", "C", "C", "C", "C", "Si", "Si", "Si", "Si", "Si", "Si", "Si", "Si", "C", "C", "C", "C", "C", "C", "C", "C", "Si", "Si", "Si", "Si", "Si", "Si", "Si", "Si", "C", "C", "C", "C", "C", "C", "C", "C", "Si", "Si", "Si", "Si", "Si", "Si", "Si", "Si", "C", "C", "C", "C", "C", "C", "C", "C", "Si", "Si", "Si", "Si", "Si", "Si", "Si", "Si", "C", "C", "C", "C", "C", "C", "C", "C", "Si", "Si", "Si", "Si", "Si", "Si", "Si", "Si", "C", "C", "C", "C", "C", "C", "C", "C", "Si", "Si", "Si", "Si", "Si", "Si", "Si", "Si", "C", "C", "C", "C", "C", "C", "C", "C", "Si", "Si", "Si", "Si", "Si", "Si", "Si", "Si", "C", "C", "C", "C", "C", "C", "C", "C", "Si", "Si", "Si", "Si", "Si", "Si", "Si", "Si", "Sc", "Sc", "Sc", "Sc", "Sc", "Sc", "Sc", "Ge", "Ge", "Ge", "Ge", "Ge", "Ge", "Sc", "Sc", "Sc", "Sc", "Sc", "Sc", "Ge", "Ge", "Ge", "Ge", "Ge", "Ge", "Sc", "Sc", "Sc", "Sc", "Sc", "Sc", "Ge", "Ge", "Ge", "Ge", "Ge", "Ge"], "cartesian_positions_angstrom": [[1.057, 5.895, -13.846], [5.167, 5.94, -13.814], [-3.009, 5.921, -13.803], [1.081, 2.624, -13.751], [-0.935, 8.774, -13.74], [3.108, 8.807, -13.716], [3.142, 4.157, -12.541], [-0.972, 4.034, -12.438], [1.122, 10.273, -12.356], [3.043, 6.673, -12.113], [-0.944, 6.549, -12.014], [-5.1, 6.676, -11.931], [-2.702, 8.232, -10.824], [1.113, 4.61, -10.66], [-1.026, 10.944, -10.654], [-2.91, 4.827, -10.643], [0.978, 7.986, -10.544], [-1.335, 1.864, -10.543], [-4.584, 6.908, -9.539], [-1.338, 9.11, -9.346], [1.702, 2.695, -9.321], [1.338, 6.24, -9.265], [4.531, 6.292, -9.26], [2.964, 6.189, -8.292], [2.769, 9.19, -8.295], [0.112, 3.041, -8.236], [-2.914, 9.198, -8.204], [5.966, 6.223, -8.134], [-2.634, 6.193, -8.104], [0.037, 9.225, -8.092], [-0.083, 6.173, -8.091], [-3.084, 4.602, -7.163], [3.081, 4.618, -7.152], [3.023, 7.704, -7.117], [0.015, 4.571, -7.091], [0.008, 10.815, -7.084], [-3.017, 7.706, -7.039], [-0.021, 1.576, -7.046], [-0.016, 7.707, -6.985], [1.562, 4.605, -6.014], [4.6, 4.636, -6.007], [-1.537, 4.568, -6.012], [-4.607, 4.644, -6.01], [4.572, 7.721, -6.008], [-4.604, 7.7, -5.994], [1.541, 7.694, -5.964], [-1.526, 7.708, -5.917], [-1.552, 3.073, -4.893], [-1.541, 6.126, -4.902], [-4.612, 6.164, -4.905], [1.546, 3.076, -4.906], [1.546, 6.143, -4.9], [1.544, 9.255, -4.906], [-1.542, 9.263, -4.883], [4.607, 6.172, -4.916], [0.0, 0.0, -3.81], [0.0, 3.079, -3.81], [-3.079, 3.079, -3.81], [-3.079, 6.157, -3.81], [3.079, 3.079, -3.81], [3.079, 6.157, -3.81], [0.0, 6.157, -3.81], [0.0, 9.236, -3.81], [0.0, 1.539, -2.721], [0.0, 4.618, -2.721], [-3.079, 4.618, -2.721], [-3.079, 7.696, -2.721], [3.079, 4.618, -2.721], [3.079, 7.696, -2.721], [0.0, 7.696, -2.721], [0.0, 10.775, -2.721], [1.539, 10.775, -1.633], [1.539, 1.539, -1.633], [4.618, 7.696, -1.633], [-1.539, 4.618, -1.633], [-1.539, 7.696, -1.633], [4.618, 4.618, -1.633], [1.539, 4.618, -1.633], [1.539, 7.696, -1.633], [-4.618, 6.157, -0.544], [1.539, 3.079, -0.544], [-1.539, 3.079, -0.544], [-1.539, 6.157, -0.544], [-1.539, 9.236, -0.544], [4.618, 6.157, -0.544], [1.539, 6.157, -0.544], [1.539, 9.236, -0.544], [-3.079, 3.079, 0.544], [-3.079, 6.157, 0.544], [0.0, 0.0, 0.544], [0.0, 3.079, 0.544], [0.0, 6.157, 0.544], [0.0, 9.236, 0.544], [3.079, 3.079, 0.544], [3.079, 6.157, 0.544], [-3.079, 4.618, 1.633], [-3.079, 7.696, 1.633], [0.0, 1.539, 1.633], [0.0, 4.618, 1.633], [0.0, 7.696, 1.633], [0.0, 10.775, 1.633], [3.079, 4.618, 1.633], [3.079, 7.696, 1.633], [4.618, 7.696, 2.721], [-1.539, 4.618, 2.721], [-4.618, 4.618, 2.721], [1.539, 1.539, 2.721], [1.539, 4.618, 2.721], [1.539, 7.696, 2.721], [-1.539, 7.696, 2.721], [4.618, 4.618, 2.721], [-1.539, 3.079, 3.81], [-1.539, 6.157, 3.81], [-4.618, 6.157, 3.81], [1.539, 3.079, 3.81], [1.539, 6.157, 3.81], [1.539, 9.236, 3.81], [-1.539, 9.236, 3.81], [4.618, 6.157, 3.81], [0.006, 0.002, 4.893], [0.004, 3.081, 4.898], [-3.082, 3.081, 4.898], [-3.083, 6.142, 4.891], [3.074, 3.081, 4.894], [3.073, 6.159, 4.893], [0.005, 6.141, 4.891], [0.005, 9.238, 4.894], [-3.089, 7.679, 5.967], [0.011, 7.679, 5.966], [0.011, 1.545, 5.993], [3.064, 4.629, 5.996], [3.068, 7.702, 5.993], [0.015, 10.786, 5.995], [0.002, 4.608, 6.019], [-3.079, 4.609, 6.019], [-1.538, 7.665, 7.005], [4.619, 4.631, 7.051], [-1.539, 1.548, 7.048], [-4.601, 7.688, 7.074], [1.522, 7.688, 7.074], [1.54, 4.619, 7.108], [-1.538, 4.609, 7.104], [-4.618, 4.618, 7.107], [-1.536, 9.216, 8.021], [4.618, 6.173, 8.135], [-1.539, 6.152, 8.164], [1.586, 3.073, 8.197], [1.493, 9.231, 8.196], [-1.54, 3.069, 8.204], [1.532, 6.156, 8.217], [-4.611, 6.156, 8.216], [-0.134, 9.002, 9.222], [-2.939, 9.0, 9.219], [3.036, 8.891, 9.221], [0.042, 2.73, 9.221], [3.118, 6.423, 9.235], [-0.038, 0.264, 9.236], [-0.036, 6.49, 9.29], [-3.042, 6.488, 9.288], [-1.536, 4.484, 10.496], [1.533, 10.751, 10.571], [1.553, 4.59, 10.556], [4.617, 4.747, 11.199], [-1.551, 7.671, 11.488], [0.385, 1.548, 11.666], [2.686, 7.705, 11.662], [0.5, 9.08, 12.678], [2.56, 2.924, 12.682], [-1.548, 2.945, 12.824], [0.478, 11.593, 13.166], [2.587, 5.437, 13.162], [-1.554, 5.486, 13.201], [-3.621, 6.97, 14.406], [0.525, 6.969, 14.401], [4.611, 6.953, 14.439], [-3.622, 3.706, 14.442], [0.526, 3.709, 14.444], [-1.546, 9.811, 14.497], [2.562, 5.131, 15.763], [0.501, 11.288, 15.766], [-1.548, 5.138, 15.743], [2.553, 7.679, 16.198], [0.509, 1.525, 16.202], [-1.546, 7.667, 16.197], [2.573, 2.97, 17.461], [0.495, 9.13, 17.467], [-1.555, 2.968, 17.452], [-3.6, 5.843, 17.525], [0.507, 5.85, 17.517], [4.611, 5.852, 17.544], [2.547, 7.305, 18.791], [0.517, 1.143, 18.795], [-1.541, 7.307, 18.787], [-3.611, 3.672, 19.216], [0.513, 3.679, 19.187], [-1.551, 9.866, 19.259]]}, "structure_relaxed_in_r2scan": {"lattice_angstrom": [[6.157, 6.157, 0.0], [-6.157, 6.157, 0.0], [-2.609, -0.803, 34.31]], "species": ["Sc", "Sc", "Sc", "Sc", "Sc", "Sc", "Ge", "Ge", "Ge", "Ge", "Ge", "Ge", "Sc", "Sc", "Sc", "Sc", "Sc", "Sc", "Si", "C", "C", "C", "C", "Si", "Si", "Si", "Si", "Si", "Si", "Si", "Si", "C", "C", "C", "C", "C", "C", "C", "C", "Si", "Si", "Si", "Si", "Si", "Si", "Si", "Si", "C", "C", "C", "C", "C", "C", "C", "C", "Si", "Si", "Si", "Si", "Si", "Si", "Si", "Si", "C", "C", "C", "C", "C", "C", "C", "C", "Si", "Si", "Si", "Si", "Si", "Si", "Si", "Si", "C", "C", "C", "C", "C", "C", "C", "C", "Si", "Si", "Si", "Si", "Si", "Si", "Si", "Si", "C", "C", "C", "C", "C", "C", "C", "C", "Si", "Si", "Si", "Si", "Si", "Si", "Si", "Si", "C", "C", "C", "C", "C", "C", "C", "C", "Si", "Si", "Si", "Si", "Si", "Si", "Si", "Si", "C", "C", "C", "C", "C", "C", "C", "C", "Si", "Si", "Si", "Si", "Si", "Si", "Si", "Si", "C", "C", "C", "C", "C", "C", "C", "C", "Si", "Si", "Si", "Si", "Si", "Si", "Si", "Si", "Sc", "Sc", "Sc", "Sc", "Sc", "Sc", "Sc", "Ge", "Ge", "Ge", "Ge", "Ge", "Ge", "Sc", "Sc", "Sc", "Sc", "Sc", "Sc", "Ge", "Ge", "Ge", "Ge", "Ge", "Ge", "Sc", "Sc", "Sc", "Sc", "Sc", "Sc", "Ge", "Ge", "Ge", "Ge", "Ge", "Ge"], "cartesian_positions_angstrom": [[1.039, 5.919, -13.852], [5.142, 5.948, -13.821], [-3.02, 5.942, -13.791], [1.07, 2.637, -13.756], [-0.951, 8.781, -13.765], [3.083, 8.827, -13.74], [3.115, 4.19, -12.531], [-0.994, 4.028, -12.432], [1.082, 10.255, -12.358], [3.035, 6.689, -12.112], [-0.976, 6.537, -11.979], [-5.101, 6.667, -11.929], [-2.713, 8.268, -10.833], [1.098, 4.61, -10.632], [-1.066, 10.972, -10.644], [-2.993, 4.838, -10.662], [0.938, 7.972, -10.522], [-1.306, 1.88, -10.522], [-4.605, 6.91, -9.535], [-1.344, 9.128, -9.349], [1.698, 2.683, -9.323], [1.35, 6.244, -9.235], [4.529, 6.315, -9.229], [2.965, 6.186, -8.265], [2.845, 9.188, -8.281], [0.066, 3.048, -8.236], [-2.923, 9.189, -8.208], [5.967, 6.215, -8.111], [-2.63, 6.175, -8.112], [0.048, 9.224, -8.108], [-0.08, 6.172, -8.069], [-3.076, 4.595, -7.144], [3.078, 4.604, -7.146], [3.031, 7.701, -7.095], [0.016, 4.571, -7.074], [0.01, 10.803, -7.075], [-3.016, 7.696, -7.047], [-0.014, 1.571, -7.026], [-0.014, 7.711, -6.976], [1.56, 4.597, -6.012], [4.6, 4.626, -6.01], [-1.533, 4.566, -6.003], [-4.604, 4.642, -6.009], [4.58, 7.714, -5.999], [-4.601, 7.697, -5.993], [1.542, 7.697, -5.963], [-1.526, 7.707, -5.921], [-1.551, 3.07, -4.884], [-1.54, 6.13, -4.897], [-4.609, 6.162, -4.9], [1.55, 3.075, -4.897], [1.547, 6.143, -4.897], [1.544, 9.253, -4.897], [-1.543, 9.257, -4.879], [4.607, 6.162, -4.909], [0.0, 0.0, -3.81], [0.0, 3.079, -3.81], [-3.079, 3.079, -3.81], [-3.079, 6.157, -3.81], [3.079, 3.079, -3.81], [3.079, 6.157, -3.81], [0.0, 6.157, -3.81], [0.0, 9.236, -3.81], [0.0, 1.539, -2.721], [0.0, 4.618, -2.721], [-3.079, 4.618, -2.721], [-3.079, 7.696, -2.721], [3.079, 4.618, -2.721], [3.079, 7.696, -2.721], [0.0, 7.696, -2.721], [0.0, 10.775, -2.721], [1.539, 10.775, -1.633], [1.539, 1.539, -1.633], [4.618, 7.696, -1.633], [-1.539, 4.618, -1.633], [-1.539, 7.696, -1.633], [4.618, 4.618, -1.633], [1.539, 4.618, -1.633], [1.539, 7.696, -1.633], [-4.618, 6.157, -0.544], [1.539, 3.079, -0.544], [-1.539, 3.079, -0.544], [-1.539, 6.157, -0.544], [-1.539, 9.236, -0.544], [4.618, 6.157, -0.544], [1.539, 6.157, -0.544], [1.539, 9.236, -0.544], [-3.079, 3.079, 0.544], [-3.079, 6.157, 0.544], [0.0, 0.0, 0.544], [0.0, 3.079, 0.544], [0.0, 6.157, 0.544], [0.0, 9.236, 0.544], [3.079, 3.079, 0.544], [3.079, 6.157, 0.544], [-3.079, 4.618, 1.633], [-3.079, 7.696, 1.633], [0.0, 1.539, 1.633], [0.0, 4.618, 1.633], [0.0, 7.696, 1.633], [0.0, 10.775, 1.633], [3.079, 4.618, 1.633], [3.079, 7.696, 1.633], [4.618, 7.696, 2.721], [-1.539, 4.618, 2.721], [-4.618, 4.618, 2.721], [1.539, 1.539, 2.721], [1.539, 4.618, 2.721], [1.539, 7.696, 2.721], [-1.539, 7.696, 2.721], [4.618, 4.618, 2.721], [-1.539, 3.079, 3.81], [-1.539, 6.157, 3.81], [-4.618, 6.157, 3.81], [1.539, 3.079, 3.81], [1.539, 6.157, 3.81], [1.539, 9.236, 3.81], [-1.539, 9.236, 3.81], [4.618, 6.157, 3.81], [0.006, 0.005, 4.898], [0.004, 3.085, 4.903], [-3.083, 3.085, 4.902], [-3.085, 6.146, 4.896], [3.072, 3.087, 4.897], [3.072, 6.162, 4.898], [0.006, 6.146, 4.896], [0.007, 9.244, 4.896], [-3.094, 7.686, 5.96], [0.015, 7.686, 5.959], [0.01, 1.551, 5.992], [3.063, 4.634, 5.99], [3.069, 7.707, 5.991], [0.015, 10.792, 5.988], [0.002, 4.612, 6.015], [-3.081, 4.612, 6.014], [-1.539, 7.691, 6.996], [4.618, 4.638, 7.051], [-1.54, 1.55, 7.054], [-4.602, 7.695, 7.082], [1.523, 7.695, 7.082], [1.542, 4.625, 7.115], [-1.54, 4.622, 7.105], [-4.621, 4.625, 7.114], [-1.539, 9.23, 8.011], [4.618, 6.176, 8.128], [-1.54, 6.182, 8.136], [1.591, 3.076, 8.201], [1.487, 9.233, 8.198], [-1.541, 3.074, 8.204], [1.534, 6.167, 8.213], [-4.614, 6.166, 8.213], [-0.157, 9.049, 9.252], [-2.919, 9.047, 9.253], [3.03, 8.919, 9.239], [0.045, 2.762, 9.239], [3.13, 6.41, 9.274], [-0.051, 0.253, 9.275], [-0.045, 6.476, 9.286], [-3.036, 6.474, 9.286], [-1.54, 4.493, 10.53], [1.546, 10.765, 10.618], [1.53, 4.606, 10.61], [4.614, 4.749, 11.228], [-1.543, 7.67, 11.444], [0.364, 1.525, 11.662], [2.705, 7.684, 11.658], [0.53, 9.044, 12.656], [2.537, 2.888, 12.65], [-1.545, 2.928, 12.806], [0.486, 11.564, 13.17], [2.579, 5.411, 13.165], [-1.544, 5.487, 13.204], [-3.616, 6.952, 14.431], [0.524, 6.943, 14.422], [4.612, 6.91, 14.445], [-3.614, 3.673, 14.447], [0.523, 3.674, 14.448], [-1.545, 9.759, 14.468], [2.564, 5.105, 15.77], [0.505, 11.272, 15.773], [-1.548, 5.108, 15.753], [2.549, 7.643, 16.196], [0.509, 1.491, 16.2], [-1.542, 7.637, 16.194], [2.579, 2.95, 17.443], [0.494, 9.11, 17.455], [-1.556, 2.948, 17.452], [-3.605, 5.84, 17.547], [0.514, 5.833, 17.528], [4.611, 5.852, 17.556], [2.554, 7.309, 18.786], [0.516, 1.141, 18.796], [-1.538, 7.298, 18.774], [-3.612, 3.67, 19.192], [0.512, 3.676, 19.168], [-1.55, 9.86, 19.223]]}}], "notes_on_the_results": {"notes": ["the search could add or remove atoms at the chemical potentials given, as if from a reservoir, and the interface energy includes what that gained; had the two crystals been their only source, with pure elements left over, the same cells would give 2.62 J/m², or less if those elements reacted in turn"]}, "run_times": ["structure search with the learned potential PET-MAD, 4 runs (156 to 224 atoms): 607 to 1,291 s each on 16 vCPUs (AMD EPYC, Intel Xeon).", "r²SCAN relaxation in our DFT code (196 atoms): 263 s on 16 vCPUs (Intel Xeon).", "r²SCAN single point in our DFT code (196 atoms): 1,254 s on 16 vCPUs (Intel Xeon)."]}